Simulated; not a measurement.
{"series": "HBr* → Br* + H* on C54-TiSi₂(111)", "what_changes": "the layer that covers the face", "about": "These values are gathered from the members' own records, and the series may have further members that aren't given here. A pair of members is compared in the methods that have both. The methods disagree on it if two put it in opposite orders, each by more than any stated margin, and it's otherwise too close to tell if one is within that margin. Signs are counted likewise. A percentage is null where the mean size is within the margin. Agreement between methods doesn't show that they're right.", "quantities": [{"quantity": "the top above the free molecule, in eV", "methods_and_checks": ["Plane-wave PAW DFT. rev-vdW-DF2 made the structures and vibrations, from starts that learned potentials proposed, and r²SCAN+rVV10, optB88-vdW and RPBE are single points on those structures. optB88-vdW is close kin to rev-vdW-DF2, so their agreement shows little. RPBE has no dispersion, so it binds large fragments too weakly, to the slab and to each other. A star marks what is adsorbed. Energies are electronic, with no zero-point energy unless they say so. PET-MAD ran with D3 dispersion. A covered cell keeps its whole layer, and no barrier to getting through that is counted. Against 15 barriers of small molecules on Ru, Rh, Ir and NiAl, derived from measurements (three are those of functionals that match molecular beams, one of them RPBE), the mean absolute error was 0.41 eV (46% of the mean size) in rev-vdW-DF2, 0.50 (55%) in r²SCAN+rVV10, 0.35 (39%) in optB88-vdW and 0.16 (18%) in RPBE. On average rev-vdW-DF2 put the 7 from the gas 0.56 eV (77%) too low, the 5 splittings on the surface 0.29 eV (31%) too low and the 3 recombinations 0.28 eV (22%) too high. In rev-vdW-DF2, 29 differences between them of over 0.2 eV (0.87 on average) were 58% off, and 86% had the right sign. So rev-vdW-DF2 missed our pass mark (0.2 eV and 25%, with differences under 50% off and 85% right in sign). RPBE met it. Trends between faces are barely tested. No measured case had a halogen, a precursor or a large ligand, or was on Mo or a silicide. That check is of clean faces. Among spectators only two values were checked, water's binding among O on Ru and CO's barrier to burning among O on Rh (with 0.44 of a layer, against the measured 0.5), and the mean absolute error was 0.18 eV (20% of the mean size) in rev-vdW-DF2, 0.33 (37%) in r²SCAN+rVV10, 0.18 (21%) in optB88-vdW and 0.27 (30%) in RPBE. These are too few for a pass."], "members": [{"member": "none", "note": "The saddle's mode hardly changes the reacting Br–H distance, so it's mainly another motion, such as a turn, a slide or an approach to the slab.", "rev-vdW-DF2": -0.26, "r²SCAN+rVV10": -0.26, "optB88-vdW": -0.29, "RPBE": 0.1}, {"member": "Br*, 12 in the cell, or 8.8 a nm²", "note": "Its own record lists doubts. ", "r²SCAN+rVV10": 0.88, "optB88-vdW": 0.65, "RPBE": 1.32}, {"member": "Si*, 25 in the cell, or 18.4 a nm²", "note": "Its own record lists doubts. ", "r²SCAN+rVV10": -0.47, "optB88-vdW": -0.47, "RPBE": 0.01}]}]}